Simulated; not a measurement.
{"subject": "a clean grain boundary", "material": "Ru (hcp)", "boundary": "(33-65)[1-100] symmetric tilt boundary", "method": "Plane-wave PAW DFT in our DFT code, at 0 K, without vibrations or spin–orbit coupling. The cell is a periodic bicrystal of 116 atoms, with two equivalent boundaries about 12 Å apart. r²SCAN relaxed its atoms (to 0.01 eV/Å, from a shaken start in place of the program's test for saddles) and its third vector, with the other two held at r²SCAN's bulk lattice. The boundary's energy is the bicrystal's excess over the perfect crystal, on the same k-points in the plane. The work of separation is the energy to part one boundary into two faces in the same repeat, so it has no plastic work and no larger reconstruction. The faces are as the cut leaves them, and may keep part of the boundary. r²SCAN relaxed the faces on a coarser mesh, and their energy is on the bicrystal's. The values in PBEsol and RPBE are single points on r²SCAN's structures, scaled evenly to each method's own bulk volume. The bicrystal's mesh has 54 k-points, a Gaussian smearing of 0.15 eV is extrapolated to none, and the smooth cutoff's middle is 450 eV in r²SCAN, 450 eV in PBEsol and 450 eV in RPBE. The search for lower electronic states was on for these energies.", "search": "Potentials only proposed the structures. 3,543 trials, many with annealing, varied the grains' slide and the boundary's number of atoms, in repeats of up to 2 coincidence cells. Most ran on the learned potential NEP89, and the learned potential PET-MAD ranked the best. The first two searches, which were independent, ended on the same energy. r²SCAN relaxed 4 candidates, and this is the lowest that ended soundly, or the simplest within 0.003 J/m² plus 0.7% of it. The cut is the weakest that the potential found among 117 flat and wavy ones, with the two weakest compared in r²SCAN.", "lab_check": "This sort missed its lab check, of clean boundaries in metals. The median of three of our higher-energy boundaries stood for a polycrystal. The energies were measured hot, and ours are at 0 K. Works of separation are unchecked.", "our_tests": "These are of samples from all our crystals. Of 62 boundaries searched again, about three times as long and from other seeds, 4 fell by 3 to 5% in energy and no other by over 1%. In 30, grains 1.7 times as thick changed the energy by 1.3% on average (at most 6.5%), and the excess volume by 0.03 Å (10% of its mean). Relaxing 13 again, with no symmetry and the program's own tolerances and test for saddles, left 12 within 0.5%, while one grain of the other transformed. On six, VASP's r²SCAN was within 3% of our DFT code's in the work of separation, and in the energy within 4%, or 0.003 J/m² for a twin of 0.02.", "doubts": ["Some of these results are doubtful; see the notes after them."], "geometry": {"relation": "The upper grain is the lower one turned by 180° about the boundary's normal.", "disorientation_deg": 56, "lower_grain's_directions": {"x": "[1-100]", "y": "[5 5 -10 -18]"}, "r²SCAN_lattice_constants_A": [2.704, 2.704, 4.262], "in_series": ["symmetric tilt about [1-100], at 124° (the tilt angle, which is 0° on (0001))"]}, "boundary_energy_J_m2": {"r²SCAN": 1.898, "PBEsol": 2.01, "RPBE": 1.73}, "work_of_separation_J_m2": {"r²SCAN": 5.13, "PBEsol": 5.5, "RPBE": 4.29}, "agreement": "The methods agree on the sign of the boundary's energy, and span 15% of r²SCAN's value. The methods agree on the sign of the work of separation, and span 24% of r²SCAN's value.", "r²SCAN_form": {"about": "A bond joins atoms within 3.24 Å. An atom is disturbed if its nearest shells, of twelve or more atoms, lie, as a root mean square, over a tenth of the shortest bond from their places in either grain. A hole's radius is the distance from its middle to the nearest nucleus. Counts are for one boundary.", "excess_volume_A3_per_A2": 0.26, "repeat_in_coincidence_cells": 1, "repeat's_area_A2": 67.7, "the_boundary's_plane_is": "no mirror or glide plane", "disturbed_atoms_per_nm2": 29.5, "net_bonds_missing_per_nm2": 13.3, "bonds_cut_in_separation_per_nm2": 47.2, "shortest_distances_A": {"bicrystal": {"Ru–Ru": 2.35}, "bulk": {"Ru–Ru": 2.64}}, "roomiest_hole's_radius_A": {"bicrystal": 2.12, "bulk": 1.89}}, "r²SCAN_sites": {"about": "The 12 most disturbed of the boundary's unlike sites, and then the bulk's.", "columns": ["element", "height_over_the_boundary_A", "in_each_repeat", "bonds", "shortest_bond_A", "mean_bond_A", "voronoi_volume_A3", "bader_charge_e"], "rows": [["Ru", -0.04, 1, 10, 2.45, 2.6, 13.6, -0.01], ["Ru", -0.48, 1, 11, 2.57, 2.83, 17.0, 0.01], ["Ru", -0.12, 1, 12, 2.67, 2.77, 15.1, -0.04], ["Ru", -0.11, 1, 12, 2.63, 2.72, 14.4, -0.01], ["Ru", -0.1, 1, 12, 2.61, 2.7, 14.1, -0.01], ["Ru", -0.08, 1, 12, 2.58, 2.67, 13.7, 0.0], ["Ru", 1.82, 1, 10, 2.45, 2.69, 15.0, -0.02], ["Ru", 1.08, 1, 11, 2.35, 2.64, 13.3, -0.02], ["Ru", 1.19, 1, 11, 2.6, 2.76, 15.7, -0.01], ["Ru", -1.41, 1, 11, 2.6, 2.72, 15.0, 0.0], ["Ru", -1.27, 1, 11, 2.35, 2.61, 12.9, -0.02], ["Ru", -1.38, 1, 11, 2.56, 2.68, 14.2, 0.0], ["Ru", "bulk", null, 12, 2.64, 2.67, 13.5, 0.0]]}, "r²SCAN_other_forms": [{"repeat_in_coincidence_cells": 1, "boundary_energy_J_m2": 1.944, "excess_volume_A3_per_A2": 0.26}, {"repeat_in_coincidence_cells": 1, "boundary_energy_J_m2": 1.944, "excess_volume_A3_per_A2": 0.26}], "r²SCAN_structure": {"about": "The relaxed bicrystal, in Cartesian Å. One boundary lies at z = 11.81, and the other at about 0.", "cell": [[4.684, 0.0, 0.0], [-2.342, 14.464, 0.0], [0.0, 0.0, 23.62]], "atoms": ["Ru 1.55 0.96 1.08", "Ru 0.77 3.48 1.13", "Ru 1.57 5.98 1.15", "Ru 0.75 8.49 1.18", "Ru 1.57 11.07 1.19", "Ru 0.73 13.50 1.82", "Ru 3.92 1.66 2.16", "Ru 3.10 4.15 2.22", "Ru 3.08 9.16 2.25", "Ru -0.76 6.65 2.26", "Ru -0.84 11.62 2.48", "Ru -1.61 14.14 3.03", "Ru 1.56 2.29 3.30", "Ru 0.76 4.80 3.41", "Ru 1.57 7.29 3.46", "Ru 0.76 9.78 3.53", "Ru 1.55 12.24 3.87", "Ru 3.09 0.33 4.20", "Ru 3.89 2.93 4.45", "Ru 3.11 5.43 4.56", "Ru -0.78 7.89 4.64", "Ru -1.56 10.38 4.75", "Ru -0.79 12.87 5.07", "Ru 0.75 0.99 5.37", "Ru 1.55 3.56 5.63", "Ru 0.76 6.03 5.76", "Ru 1.57 8.51 5.83", "Ru 0.77 10.98 5.99", "Ru 1.55 13.53 6.27", "Ru 3.10 1.66 6.57", "Ru 3.89 4.17 6.84", "Ru 3.10 6.65 6.95", "Ru -0.79 9.11 7.04", "Ru -1.58 11.61 7.18", "Ru -0.80 14.21 7.46", "Ru 0.76 2.30 7.78", "Ru 1.56 4.77 8.05", "Ru 0.75 7.25 8.14", "Ru 1.56 9.73 8.21", "Ru 0.75 12.23 8.32", "Ru 3.89 0.42 8.65", "Ru 3.12 2.90 9.10", "Ru -0.75 5.37 9.32", "Ru 3.09 7.88 9.34", "Ru -0.78 10.36 9.41", "Ru -1.62 12.88 9.49", "Ru 1.52 1.03 9.86", "Ru 0.76 3.48 10.40", "Ru 1.59 6.03 10.43", "Ru 0.75 8.53 10.45", "Ru 1.56 11.02 10.49", "Ru 0.70 13.53 10.54", "Ru 3.76 1.58 11.33", "Ru 3.12 4.16 11.69", "Ru -0.75 6.70 11.70", "Ru 3.10 9.19 11.71", "Ru -0.77 11.67 11.73", "Ru -1.64 14.10 11.77", "Ru 0.79 13.51 12.89", "Ru 1.57 10.99 12.94", "Ru 0.77 8.49 12.96", "Ru 1.59 5.98 12.99", "Ru 0.77 3.39 13.00", "Ru 1.61 0.96 13.63", "Ru -1.58 12.80 13.97", "Ru -0.76 10.31 14.03", "Ru -0.73 5.30 14.06", "Ru 3.10 7.82 14.07", "Ru 3.18 2.84 14.29", "Ru 3.95 0.33 14.84", "Ru 0.78 12.17 15.11", "Ru 1.58 9.67 15.22", "Ru 0.77 7.17 15.27", "Ru 1.58 4.69 15.34", "Ru 0.79 2.22 15.68", "Ru -0.75 14.13 16.01", "Ru -1.55 11.54 16.26", "Ru -0.76 9.04 16.37", "Ru 3.12 6.57 16.45", "Ru 3.91 4.08 16.56", "Ru 3.13 1.59 16.88", "Ru 1.59 13.47 17.18", "Ru 0.79 10.91 17.44", "Ru 1.58 8.43 17.57", "Ru 0.78 5.96 17.64", "Ru 1.58 3.49 17.80", "Ru 0.79 0.93 18.08", "Ru -0.76 12.80 18.38", "Ru -1.54 10.30 18.65", "Ru -0.76 7.82 18.76", "Ru 3.13 5.35 18.85", "Ru 3.92 2.85 18.99", "Ru 3.14 0.26 19.27", "Ru 1.58 12.17 19.59", "Ru 0.78 9.69 19.86", "Ru 1.59 7.22 19.95", "Ru 0.78 4.74 20.02", "Ru 1.60 2.23 20.13", "Ru -1.54 14.05 20.46", "Ru -0.77 11.56 20.91", "Ru 3.10 9.09 21.13", "Ru -0.75 6.59 21.15", "Ru 3.12 4.10 21.22", "Ru 3.96 1.59 21.30", "Ru 0.82 13.43 21.67", "Ru 1.58 10.98 22.21", "Ru 0.76 8.44 22.24", "Ru 1.59 5.93 22.26", "Ru 0.78 3.44 22.30", "Ru 1.64 0.94 22.35", "Ru -1.41 12.89 23.14", "Ru -0.78 10.31 23.50", "Ru 3.10 7.76 23.51", "Ru -0.75 5.27 23.52", "Ru 3.11 2.79 23.54", "Ru 3.98 0.36 23.58"]}, "notes_on_the_results": {"doubts": ["With all its atoms free, the cleaved cell's thin grains or its second boundary changed, and r²SCAN's work of separation was 5.09 J/m². So the half of it around that boundary was held, which can leave the work a few per cent high.", "On the final mesh the cleaved cell has a force of 0.7 eV/Å left, counting its held atoms.", "In r²SCAN the cleaved cell is spin-polarised."]}, "run_times": ["search for the boundary's low forms, on the learned potential NEP89 (in LAMMPS) and the learned potential PET-MAD, 2 runs: 1,320 to 1,364 s each on 16 vCPUs (Intel Xeon).", "r²SCAN relaxation of the bulk, in our DFT code (2 atoms): 21 s on 16 vCPUs (AMD EPYC).", "r²SCAN relaxation of one form of the boundary, with single points of it and of the perfect crystal, in our DFT code, 3 runs (114 to 120 atoms): 712 to 1,133 s each on 16 vCPUs (AMD EPYC).", "r²SCAN relaxation of one form of the boundary, with single points of it and of the perfect crystal, in our DFT code (230 atoms): 718 s on 32 vCPUs (AMD EPYC).", "r²SCAN single points of the bicrystal and the perfect crystal, in our DFT code, 3 runs (114 to 120 atoms): 950 to 1,377 s each on 32 vCPUs (AMD EPYC).", "search for the weakest cut, on the learned potential PET-MAD, 2 runs (116 atoms): 216 to 250 s each on 16 vCPUs (AMD EPYC).", "r²SCAN relaxation and single point of the cleaved cell, in our DFT code, 4 runs (116 atoms): 6,543 to 12,638 s each on 32 vCPUs (AMD EPYC, Intel Xeon).", "PBEsol relaxation of the bulk, in our DFT code (2 atoms): 17 s on 16 vCPUs (AMD EPYC).", "PBEsol single points of the bicrystal and the perfect crystal, in our DFT code (116 atoms): 867 s on 16 vCPUs (AMD EPYC).", "PBEsol single point of the cleaved cell, in our DFT code (116 atoms): 474 s on 32 vCPUs (AMD EPYC).", "RPBE relaxation of the bulk, in our DFT code (2 atoms): 17 s on 16 vCPUs (AMD EPYC).", "RPBE single points of the bicrystal and the perfect crystal, in our DFT code (116 atoms): 948 s on 16 vCPUs (AMD EPYC).", "RPBE single point of the cleaved cell, in our DFT code (116 atoms): 634 s on 32 vCPUs (AMD EPYC)."]}